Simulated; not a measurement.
{"formula": "Y3Zn9Si2", "space_group": "Immm", "property": "orbital make-up of the electronic states", "method": {"name": "r²SCAN, with Löwdin's projections of the states", "program": "our DFT code", "known_error": "In our tests on 61 crystals, our DFT code and VASP agreed within 0.05 eV on a centre and 1 point on a share nine times in ten, but another choice of orbitals often changes a share by 10 to 60% of itself, and typically moves a centre by 0.1 eV, or by 0.3 for an early metal's d and 0.7 for a metal's p."}, "notes": ["Our DFT code projects the states on free atoms' orbitals, made orthogonal by Löwdin's method, and our own script averages over energy, so counts and shares are approximate.", "A shell's centre is the mean energy of the middle 80% of its filled states, over all its element's atoms, and its marks are the means around their 10% and 90% points. Its count includes its share of the bonds, so a formally empty shell has one too.", "In our tests against measurement (in arXiv:1505.05245 and arXiv:2007.11150), r²SCAN put the d states of Zn and Cd 1.6 to 3.2 eV too high.", "Energies are from the Fermi level, and states are counted down to −17 eV. A shell may have gaps between its marks, so its centre is a mean and needn't be a level. Weight in a distant band can pull a mark far out, and the centre too.", "Densities of states are of both spins, and are converged to about 5%, except beside narrow peaks and in dips. Those at the Fermi level are averaged over about 0.1 eV, so beside a steep edge they take in its tail.", "The rest of the states lies in shells that aren't named, such as most elements' outer s, or in no orbital, as between the atoms. Most metals' empty p shells aren't projected on, so their neighbours' counts and shares take in part of that weight.", "The d shell of Y is wide enough to take in part of the neighbours' states, so its weight in the filled states and at the Fermi level can be too high."], "structure": {"cell": {"a": 4.181, "b": 9.58, "c": 12.117}, "sites": [["Y", "2a", 0, 0, 0], ["Y", "4i", 0, 0, 0.312], ["Zn", "2d", 0.5, 0, 0.5], ["Zn", "8l", 0, 0.2741, 0.1397], ["Zn", "8l", 0, 0.3707, 0.3381], ["Si", "4h", 0, 0.2147, 0.5]], "relaxed_in": "r²SCAN", "starting_structure": "a calculated one from the Alexandria database"}, "values": {"filled_shells": {"Y 4d": {"electrons_per_atom": 2.8, "centre_eV": -2.23, "lower_mark_eV": -6.7, "upper_mark_eV": -0.3}, "Zn 3d": {"electrons_per_atom": 9.9, "centre_eV": -7.63, "lower_mark_eV": -8.1, "upper_mark_eV": -7.1}, "Si 3p": {"electrons_per_atom": 3.8, "centre_eV": -3.46, "lower_mark_eV": -7.4, "upper_mark_eV": -1.0}}, "states_at_the_fermi_level_per_eV_per_atom": 0.31, "mean_states_per_eV_per_atom_in_ranges_from_the_fermi_level": {"−1.5 to 0 eV": 0.41, "−0.3 to 0 eV": 0.32, "0 to 0.3 eV": 0.32, "0 to 1.5 eV": 0.3}, "shares_at_the_fermi_level_percent": {"Y 4d": 55, "Si 3p": 8, "Zn 3d": 2, "the rest": 35}, "states_at_the_fermi_level_per_eV_per_atom_of_its_element": {"Y 4d": 0.8, "Zn 3d": 0.01, "Si 3p": 0.17}}, "ground_state": {"method": "r²SCAN", "program": "our DFT code", "energy_above_hull_meV_per_atom": 105, "magnetic_order": "none"}, "notes_on_the_results": {"notes": ["Within 1.5 eV of the Fermi level the density of states, per eV and atom and averaged over about 0.1 eV, is highest (0.51) at −0.60 eV. Within 1.5 eV of the Fermi level it is lowest (0.23) at +1.30 eV."]}, "run_times": {"this_property": ["Our DFT code, r²SCAN single point with density of states (14 atoms, 9×9×9 k-mesh, 17×17×17 k-mesh for the density of states): 2.7 min on 16 vCPUs (Intel Xeon)."]}}